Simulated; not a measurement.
{"molecule": "WO2(NH2)2", "what": "How diamidodioxotungsten ionises, takes up an electron and breaks into ions, in the gas", "formula": "H4N2O2W", "ligands": {"NH2": "amido"}, "about": "Each species is calculated as one molecule in vacuum, in its lowest form found. Molecules are chosen to fill series, and some have never been made.", "series": ["The ions of MO2(NH2)2, in the gas", "The ions of WO2X2, in the gas", "The ions of WOₙ(NH2)2, in the gas", "The ions of WO2(NH2)ₙ, in the gas", "Ions by the loss of O from MO2(NH2)2, in the gas", "Ions by the loss of O from WO2X2, in the gas", "Ions by the loss of O from WO2(NH2)ₙ, in the gas", "Ions by the loss of NH2 from MO2(NH2)2, in the gas", "Ions by the loss of X from WO2X2, in the gas", "Ions by the loss of NH2 from WOₙ(NH2)2, in the gas"], "method": {"program": "PySCF 2.15.1, with density fitting. Our own code converges most of its orbitals, by direct minimisation, moves the atoms, and does some of its sums in a faster order.", "structures": "Relaxed in ωB97X-D3(BJ) and def2-TZVP (def2-SVP on C and H past 12 atoms), with core potentials beyond Kr, and with diffuse s and p functions for an anion. Differences of its forces gave the harmonic vibrations. Hirshfeld's charges and spins rest on spherical, spin-restricted Hartree–Fock atoms in their ground configurations, with fractional fillings.", "search": "A neutral's shapes, conformers and spins were searched with the learned potential OrbMol-v2, and then with DFT. Each ion was relaxed in its likely spins, first in def2-SVP, from the neutral's structure, from forms that the potential proposed and, with up to 8 atoms, from stretched and bent ones. It's the lowest form that any start reached, even if its bonds changed. Other isomers weren't searched for, and may lie lower.", "energies": "Differences of single points on those structures, with all electrons and scalar relativity (X2C), in x2c-TZVPPall with diffuse s, p and d functions (on H, x2c-TZVPall with a diffuse s). Each electronic state is the lowest found in ωB97X-D3(BJ), and the other methods start from it. Open shells are unrestricted, and so is a singlet where that was found to lower it. The main method is ωB97M-V, whose VV10 term is added after convergence, and B2GP-PLYP is a double hybrid. Each species has the spin that is lowest in ωB97M-V, unless all three other functionals put another lower. PBE0, and r²SCAN more so, tend to spread a hole or an extra electron too widely, which makes such ions too stable. An anion counts only if it holds its electron, in ωB97M-V and at its own structure, since the energy of one that doesn't depends on the basis.", "CCSD(T)": "On BHandHLYP's determinant of the same state, in x2c-QZVPPall with diffuse s to f functions (on H, x2c-TZVPPall with diffuse s and p). The empty orbitals are cut to the natural ones with fillings over about 10⁻⁴, and MP2 adds the rest. The valence is correlated, with the outer core of groups 1 to 12 and the filled d shell of groups 13 and 14. It isn't extrapolated to a complete basis.", "shared_terms": "Every method's value includes the same spin–orbit shift, from two-component X2C with Boettger's screening, in a split-valence basis, with 30% exact and 70% non-collinear Slater exchange, whose spin part is scaled where a transition metal's spin would otherwise change. In tests that scaling itself lowered a state by up to 0.14 eV (2% of an ionisation energy), and which states had it isn't recorded. The shift can also miss much of a degenerate level's lowering, which matters most in small radicals of heavy metals. Adiabatic values and thresholds are for 0 K, with the same unscaled zero-point energies. Vertical ones have none. An affinity is positive where the anion lies below the neutral.", "neutrals_whose_search_was_refined_in_PBE0-D3(BJ)_in_dft": ["WO2(NH2)2", "WO2(NH2)", "NH2"]}, "checks_against_measurements": ["On 24 measured vertical ionisation energies of transition metals' compounds (d⁰ and d¹⁰ halides and oxides, metallocenes and two carbonyls), ωB97M-V is off by a mean of 0.22 eV (2.3%), which passes the limit of 5% that was set beforehand, as do its trends. It had no case like this one, so this counts as unchecked.", "On 23 measured adiabatic ionisation energies of transition metals' compounds (small oxides, carbonyls, Cp compounds and three monofluorides), ωB97M-V is off by a mean of 0.22 eV (2.9%), which passes the limit of 5% that was set beforehand, as do its trends. It had no case like this one, so this counts as unchecked.", "On 36 measured adiabatic electron affinities of transition metals' compounds (mostly oxides and carbonyls, with only two halides), ωB97M-V is off by a mean of 0.20 eV (9.8%), which passes the limit of 12% that was set beforehand, as do its trends. It had no case like this one, so this counts as unchecked.", "On 14 measured vertical detachment energies (two thirds of them of metal halides' closed-shell anions), ωB97M-V is off by a mean of 0.13 eV (2.7%), but that is too few to judge. It gave no value for 1 more. Its mean signed error is -2.0%, and its largest is 0.22 eV. Its differences between related molecules are 17% off, and 5 of the 5 that are clearly not zero have the right sign. The other methods' mean errors are PBE0-D3(BJ) 11.1% on 14, r²SCAN-D4 15.0% on 14, B2GP-PLYP-D3(BJ) 5.4% on 14, CCSD(T) 1.2% on 14.", "On 16 measured thresholds of dissociative ionisation (of halomethanes, three hydrides and three carbonyls), ωB97M-V is off by a mean of 0.25 eV (2.1%), which passes the limit of 3% that was set beforehand, as do its trends. It had no case like this one, so this counts as unchecked.", "Vertical affinities and the other thresholds have no check of their own."], "check_of_the_search": "120 of these molecules, of up to 25 atoms, were drawn at random and calculated again from other starts, with twice the search. Of 63 main-group ones, 59 kept their ionisation energies and adiabatic affinity within 0.05 eV (about 0.5% of an ionisation energy), and in 1 a value changed by over 0.2 eV or only one search found the ion. Of 57 with a transition metal, 54 kept their ionisation energies and adiabatic affinity within 0.05 eV (about 0.5% of an ionisation energy), and in none a value changed by over 0.2 eV or only one search found the ion.", "check_in_a_second_code": "Psi4 1.11 repeated ωB97M-V's single points for 56 small molecules drawn at random, from its own first guess and with no search for the electronic state. Of 99 adiabatic ionisation energies and affinities, 88 agree within 0.02 eV (about 0.2% of an ionisation energy, or 1% of an affinity), and 9 differ by over 0.1 eV. In 8 of those Psi4's total energies are the higher, as they would be if it stopped in a higher state. The median difference is 0.3 meV. ", "doubts": ["Some of these results are doubtful; see the notes after them."], "ionisation": {"vertical_ionisation_energy": {"eV": {"ωB97M-V": 10.06, "PBE0-D3(BJ)": 9.78, "r²SCAN-D4": 9.57, "B2GP-PLYP-D3(BJ)": 9.92, "CCSD(T)": 9.93}, "agreement": "They agree on its sign, and span 0.49 eV (5% of ωB97M-V's).", "of_which_eV": {"spin–orbit": 0.0}}, "adiabatic_ionisation_energy": {"eV": {"ωB97M-V": 9.91, "PBE0-D3(BJ)": 9.74, "r²SCAN-D4": 9.6, "B2GP-PLYP-D3(BJ)": 9.77, "CCSD(T)": 9.82}, "agreement": "They agree on its sign, and span 0.31 eV (3% of ωB97M-V's).", "of_which_eV": {"zero-point": -0.01, "spin–orbit": 0.01}}, "the_ion's_relaxation_from_the_neutral's_structure_in_ωB97M-V_eV": -0.14, "the_orbital_that_is_emptied_in_ωB97M-V": {"percent_on": {"N 2p": 90, "O 2p": 9}, "rms_radius_Å": 1.9, "without_that_electron_it_is_a": "doublet"}}, "attachment": {"adiabatic_electron_affinity": {"eV": {"ωB97M-V": 0.72, "PBE0-D3(BJ)": 0.58, "r²SCAN-D4": 0.5, "B2GP-PLYP-D3(BJ)": 0.48, "CCSD(T)": 0.66}, "agreement": "They agree on its sign, and span 0.24 eV (33% of ωB97M-V's).", "of_which_eV": {"zero-point": 0.05, "spin–orbit": -0.03}}, "anion's_vertical_detachment_energy": {"eV": {"ωB97M-V": 2.2, "PBE0-D3(BJ)": 2.07, "r²SCAN-D4": 1.92, "B2GP-PLYP-D3(BJ)": 1.86, "CCSD(T)": 2.0}, "agreement": "They agree on its sign, and span 0.34 eV (15% of ωB97M-V's).", "of_which_eV": {"spin–orbit": 0.0}}, "the_extra_electron's_orbital_in_the_relaxed_anion_in_ωB97M-V": {"percent_on": {"W 5d": 65, "O 2p": 12, "W 6s": 9, "H 1s": 6, "N 2p": 4}, "rms_radius_Å": 1.6, "without_that_electron_it_is_a": "singlet"}, "notes": ["At the neutral's structure, WO2(NH2)2⁻ isn't bound in these calculations, so no vertical affinity is given.", "With its dipole of 4.3 D in ωB97M-V, the neutral may hold an electron very weakly at its own structure, farther out than these bases reach."]}, "breaking": {"a_threshold_is": "The least energy that an electron has to bring, for two parts at rest in their lowest forms. An ion can appear later than that, since no barrier or rate of breaking is calculated, and attachment happens only at the molecule's resonances, which aren't calculated either. A negative threshold means that the step gives out energy. To break a bond into neutrals or an ion pair, an electron usually has to excite the molecule first, which can take several eV more than the energy given. Only the breaks that are listed were calculated, and another, such as one within a ligand or the loss of H2 or HX, may need less.", "breaks": [{"parts": [{"species": "WO(NH2)2", "name": "diamidooxotungsten", "spins": {"WO(NH2)2": "singlet", "WO(NH2)2⁺": "doublet", "WO(NH2)2⁻": "doublet"}, "in_ωB97M-V_eV": {"adiabatic ionisation energy": 7.17, "adiabatic electron affinity": 0.52}}, {"species": "O", "name": "oxygen atom", "spins": {"O": "triplet", "O⁺": "quartet", "O⁻": "doublet"}, "in_ωB97M-V_eV": {"adiabatic ionisation energy": 13.79, "adiabatic electron affinity": 1.47}}], "thresholds": [{"bond dissociation energy at 0 K": "WO2(NH2)2 → WO(NH2)2 + O", "eV": {"ωB97M-V": 7.03, "PBE0-D3(BJ)": 7.16, "r²SCAN-D4": 7.51, "B2GP-PLYP-D3(BJ)": 7.33, "CCSD(T)": 7.15}, "agreement": "They agree on its sign, and span 0.48 eV (7% of ωB97M-V's).", "of_which_eV": {"zero-point": -0.09, "spin–orbit": 0.01}}, {"dissociative ionisation": "e⁻ + WO2(NH2)2 → WO(NH2)2⁺ + O + 2 e⁻", "eV": {"ωB97M-V": 14.2, "PBE0-D3(BJ)": 14.13, "r²SCAN-D4": 14.36, "B2GP-PLYP-D3(BJ)": 14.37, "CCSD(T)": 14.27}, "agreement": "They agree on its sign, and span 0.24 eV (2% of ωB97M-V's).", "of_which_eV": {"zero-point": -0.06, "spin–orbit": 0.05}, "dissociation_energy_of_WO2(NH2)2⁺_into_these_in_ωB97M-V_eV": 4.29}, {"dissociative ionisation": "e⁻ + WO2(NH2)2 → WO(NH2)2 + O⁺ + 2 e⁻", "eV": {"ωB97M-V": 20.82, "PBE0-D3(BJ)": 20.99, "r²SCAN-D4": 21.2, "B2GP-PLYP-D3(BJ)": 20.97, "CCSD(T)": 20.65}, "agreement": "They agree on its sign, and span 0.55 eV (3% of ωB97M-V's).", "of_which_eV": {"zero-point": -0.09, "spin–orbit": 0.01}, "dissociation_energy_of_WO2(NH2)2⁺_into_these_in_ωB97M-V_eV": 10.9}, {"dissociative attachment": "e⁻ + WO2(NH2)2 → WO(NH2)2⁻ + O", "eV": {"ωB97M-V": 6.51, "PBE0-D3(BJ)": 6.64, "r²SCAN-D4": 7.03, "B2GP-PLYP-D3(BJ)": 6.82, "CCSD(T)": 6.55}, "agreement": "They agree on its sign, and span 0.52 eV (8% of ωB97M-V's).", "of_which_eV": {"zero-point": -0.2, "spin–orbit": 0.05}, "dissociation_energy_of_WO2(NH2)2⁻_into_these_in_ωB97M-V_eV": 7.23}, {"dissociative attachment": "e⁻ + WO2(NH2)2 → WO(NH2)2 + O⁻", "eV": {"ωB97M-V": 5.56, "PBE0-D3(BJ)": 5.8, "r²SCAN-D4": 6.02, "B2GP-PLYP-D3(BJ)": 5.95, "CCSD(T)": 5.76}, "agreement": "They agree on its sign, and span 0.46 eV (8% of ωB97M-V's).", "of_which_eV": {"zero-point": -0.09, "spin–orbit": 0.01}, "dissociation_energy_of_WO2(NH2)2⁻_into_these_in_ωB97M-V_eV": 6.29}, {"ion pair": "e⁻ + WO2(NH2)2 → WO(NH2)2⁺ + O⁻ + e⁻", "eV": {"ωB97M-V": 12.74, "PBE0-D3(BJ)": 12.77, "r²SCAN-D4": 12.87, "B2GP-PLYP-D3(BJ)": 12.99, "CCSD(T)": 12.88}, "agreement": "They agree on its sign, and span 0.25 eV (2% of ωB97M-V's).", "of_which_eV": {"zero-point": -0.06, "spin–orbit": 0.05}}]}, {"parts": [{"species": "WO2(NH2)", "name": "amidodioxotungsten", "spins": {"WO2(NH2)": "doublet", "WO2(NH2)⁺": "singlet", "WO2(NH2)⁻": "singlet"}, "in_ωB97M-V_eV": {"adiabatic ionisation energy": 8.76, "adiabatic electron affinity": 1.89}}, {"species": "NH2", "name": "amino radical", "spins": {"NH2": "doublet", "NH2⁺": "triplet", "NH2⁻": "singlet"}, "in_ωB97M-V_eV": {"adiabatic ionisation energy": 11.11, "adiabatic electron affinity": 0.67}}], "thresholds": [{"bond dissociation energy at 0 K": "WO2(NH2)2 → WO2(NH2) + NH2", "eV": {"ωB97M-V": 4.3, "PBE0-D3(BJ)": 4.28, "r²SCAN-D4": 4.25, "B2GP-PLYP-D3(BJ)": 4.38, "CCSD(T)": 4.27}, "agreement": "They agree on its sign, and span 0.13 eV (3% of ωB97M-V's).", "of_which_eV": {"zero-point": -0.18, "spin–orbit": 0.04}}, {"dissociative ionisation": "e⁻ + WO2(NH2)2 → WO2(NH2)⁺ + NH2 + 2 e⁻", "eV": {"ωB97M-V": 13.05, "PBE0-D3(BJ)": 12.91, "r²SCAN-D4": 12.83, "B2GP-PLYP-D3(BJ)": 12.82, "CCSD(T)": 12.85}, "agreement": "They agree on its sign, and span 0.23 eV (2% of ωB97M-V's).", "of_which_eV": {"zero-point": -0.15, "spin–orbit": 0.0}, "dissociation_energy_of_WO2(NH2)2⁺_into_these_in_ωB97M-V_eV": 3.14}, {"dissociative ionisation": "e⁻ + WO2(NH2)2 → WO2(NH2) + NH2⁺ + 2 e⁻", "eV": {"ωB97M-V": 15.4, "PBE0-D3(BJ)": 15.37, "r²SCAN-D4": 15.33, "B2GP-PLYP-D3(BJ)": 15.46, "CCSD(T)": 15.4}, "agreement": "They agree on its sign, and span 0.13 eV (1% of ωB97M-V's).", "of_which_eV": {"zero-point": -0.24, "spin–orbit": 0.04}, "dissociation_energy_of_WO2(NH2)2⁺_into_these_in_ωB97M-V_eV": 5.49}, {"dissociative attachment": "e⁻ + WO2(NH2)2 → WO2(NH2)⁻ + NH2", "eV": {"ωB97M-V": 2.41, "PBE0-D3(BJ)": 2.56, "r²SCAN-D4": 2.61, "B2GP-PLYP-D3(BJ)": 2.58, "CCSD(T)": 2.36}, "agreement": "They agree on its sign, and span 0.25 eV (10% of ωB97M-V's).", "of_which_eV": {"zero-point": -0.22, "spin–orbit": 0.04}, "dissociation_energy_of_WO2(NH2)2⁻_into_these_in_ωB97M-V_eV": 3.13}, {"dissociative attachment": "e⁻ + WO2(NH2)2 → WO2(NH2) + NH2⁻", "eV": {"ωB97M-V": 3.63, "PBE0-D3(BJ)": 3.74, "r²SCAN-D4": 3.71, "B2GP-PLYP-D3(BJ)": 3.74, "CCSD(T)": 3.55}, "agreement": "They agree on its sign, and span 0.19 eV (5% of ωB97M-V's).", "of_which_eV": {"zero-point": -0.19, "spin–orbit": 0.04}, "dissociation_energy_of_WO2(NH2)2⁻_into_these_in_ωB97M-V_eV": 4.35}, {"ion pair": "e⁻ + WO2(NH2)2 → WO2(NH2)⁺ + NH2⁻ + e⁻", "eV": {"ωB97M-V": 12.38, "PBE0-D3(BJ)": 12.37, "r²SCAN-D4": 12.3, "B2GP-PLYP-D3(BJ)": 12.17, "CCSD(T)": 12.13}, "agreement": "They agree on its sign, and span 0.25 eV (2% of ωB97M-V's).", "of_which_eV": {"zero-point": -0.16, "spin–orbit": 0.0}}]}], "notes": ["In ωB97M-V the lowest dissociative ionisation here is e⁻ + WO2(NH2)2 → WO2(NH2)⁺ + NH2 + 2 e⁻, at 13.05 eV. It's the lowest in the other methods too.", "In ωB97M-V the lowest dissociative attachment here is e⁻ + WO2(NH2)2 → WO2(NH2)⁻ + NH2, at 2.41 eV. It's the lowest in the other methods too."]}, "structures": [{"species": "WO2(NH2)2", "spin": "singlet", "in_ωB97X-D3(BJ)": {"parts": [{"part": "W", "count": 1, "Hirshfeld_charge_e": 0.82}, {"part": "O", "count": 2, "distances_Å": {"W–O": 1.707}, "Hirshfeld_charge_e": -0.36}, {"part": "NH2", "count": 2, "distances_Å": {"W–N": 1.948}, "Hirshfeld_charge_e": -0.05}], "angles_degrees": {"N–W–N": [112], "N–W–O": [108], "O–W–O": [114]}, "zero_point_energy_eV": 1.566, "atoms_Å": "W 0.000 0.000 0.000; O 1.608 -0.548 -0.164; O -0.136 1.692 0.178; N -0.752 -0.830 1.594; H -0.405 -1.688 1.994; H -1.424 -0.381 2.196; N -0.970 -0.512 -1.610; H -1.713 0.036 -2.014; H -0.690 -1.268 -2.216"}}, {"species": "WO2(NH2)2⁺", "spin": "doublet", "⟨S²⟩_in_ωB97M-V": 0.77, "starts_relaxed": {"by the learned potential": 28, "by DFT": 3}, "in_ωB97X-D3(BJ)": {"parts": [{"part": "W", "count": 1, "Hirshfeld_charge_e": 0.94, "Hirshfeld_spin": -0.05}, {"part": "O", "count": 2, "distances_Å": {"W–O": 1.69}, "Hirshfeld_charge_e": -0.27, "Hirshfeld_spin": 0.02}, {"part": "NH2", "count": 1, "distances_Å": {"W–N": 1.921}, "Hirshfeld_charge_e": 0.14, "Hirshfeld_spin": 0.13}, {"part": "NH2", "count": 1, "distances_Å": {"W–N": 2.121}, "Hirshfeld_charge_e": 0.45, "Hirshfeld_spin": 0.87}], "angles_degrees": {"N–W–N": [108], "N–W–O": [106, 112], "O–W–O": [113]}, "zero_point_energy_eV": 1.552, "atoms_Å": "W 0.000 0.000 0.000; O 1.590 -0.523 -0.229; O -0.122 1.682 0.104; N -0.829 -0.871 1.498; H -0.480 -1.728 1.917; H -1.498 -0.421 2.116; N -1.049 -0.546 -1.761; H -1.838 -0.022 -2.151; H -0.804 -1.341 -2.358"}}, {"species": "WO2(NH2)2⁻", "spin": "doublet", "⟨S²⟩_in_ωB97M-V": 0.75, "starts_relaxed": {"by the learned potential": 28, "by DFT": 2}, "in_ωB97X-D3(BJ)": {"parts": [{"part": "W", "count": 1, "Hirshfeld_charge_e": 0.52, "Hirshfeld_spin": 0.82}, {"part": "O", "count": 2, "distances_Å": {"W–O": 1.748}, "Hirshfeld_charge_e": -0.5, "Hirshfeld_spin": 0.02}, {"part": "NH2", "count": 2, "distances_Å": {"W–N": 2.035}, "Hirshfeld_charge_e": -0.26, "Hirshfeld_spin": 0.07}], "angles_degrees": {"N–W–N": [83], "N–W–O": [113, 114], "O–W–O": [114]}, "zero_point_energy_eV": 1.515, "atoms_Å": "W 0.000 0.000 0.000; O 1.463 -0.950 0.116; O 0.267 1.720 -0.162; N -1.415 -0.469 1.385; H -2.064 -1.227 1.208; H -1.244 -0.394 2.376; N -1.358 -0.766 -1.308; H -1.234 -0.706 -2.308; H -2.345 -0.740 -1.086"}}], "notes_on_the_results": {"doubts": ["In the reference determinant of B2GP-PLYP-D3(BJ), WO2(NH2)2⁺ at the neutral's structure is a mixture of spins (⟨S²⟩ is 0.91, against 0.75 for a pure doublet), which makes B2GP-PLYP-D3(BJ) less sure."]}, "run_times": ["ωB97X-D3(BJ) relaxations of a neutral species, with its vibrations, and its single points in four functionals and with spin–orbit coupling, and its ions at that structure, its Hartree–Fock orbitals and its dipole in small fields, in PySCF (9 atoms): 586 s on 8 vCPUs (AMD EPYC).", "CCSD(T) in a quadruple-zeta basis, in PySCF, 16 runs (6 to 9 atoms): 111 to 1,713 s each on 16 vCPUs (AMD EPYC, Intel Xeon).", "search over the ions' shapes, conformers and spins, with the learned potential OrbMol-v2, 4 runs (3 to 9 atoms): 16 to 41 s each on 4 vCPUs (AMD EPYC).", "ωB97X-D3(BJ) relaxations of a cation, with its vibrations, and its single points in four functionals and with spin–orbit coupling, in PySCF (9 atoms): 480 s on 8 vCPUs (Intel Xeon).", "ωB97X-D3(BJ) relaxations of an anion, with its vibrations, and its single points in four functionals and with spin–orbit coupling, in PySCF (9 atoms): 769 s on 8 vCPUs (AMD EPYC).", "search over shapes, conformers and spins, with the learned potential OrbMol-v2 (8 atoms): 46 s on 4 vCPUs (AMD EPYC).", "ωB97X-D3(BJ) relaxations of a neutral species, with its vibrations, and its single points in four functionals and with spin–orbit coupling, and its ions at that structure, its Hartree–Fock orbitals and its dipole in small fields, in PySCF, 4 runs (1 to 8 atoms): 36 to 1,095 s each on 4 vCPUs (AMD EPYC).", "ωB97X-D3(BJ) relaxations of a cation, with its vibrations, and its single points in four functionals and with spin–orbit coupling, in PySCF, 4 runs (1 to 8 atoms): 7 to 669 s each on 4 vCPUs (AMD EPYC, Intel Xeon).", "ωB97X-D3(BJ) relaxations of an anion, with its vibrations, and its single points in four functionals and with spin–orbit coupling, in PySCF, 4 runs (1 to 8 atoms): 10 to 1,153 s each on 4 vCPUs (AMD EPYC, Intel Xeon).", "CCSD(T) in a quadruple-zeta basis, in PySCF, 6 runs (1 to 3 atoms): 5 to 10 s each on 4 vCPUs (AMD EPYC)."]}